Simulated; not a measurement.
{"property": "capture of carriers at a defect's level", "host": "monoclinic HfO₂", "formula": "HfO2", "space_group": "P2_1/c", "defect": "Al on a site of Hf next to W on a site of Hf", "symbol": "Al_Hf–W_Hf", "level": "(0/-1)", "series": ["Capture at the levels of Al_Hf–W_Hf in monoclinic HfO₂", "Capture at the (0/-1) level of Al_Hf in monoclinic HfO₂, alone and with a neighbouring defect", "Capture at the (0/-1) level of W_Hf in monoclinic HfO₂, alone and with a neighbouring defect"], "method": "Every value is calculated by DFT, and not measured, in our plane-wave PAW DFT code. Each is under its method's name: the screened hybrid HSE06; DD-r²SCAN, which is r²SCAN with a share of 1/ε∞ = 0.22 of unscreened exact exchange; the middle-range hybrid HISS; or plain r²SCAN, whose gap is too narrow. The cell has 144 sites, on r²SCAN's lattice, with one mean-value k-point and smooth cutoffs centred on 510 eV (HSE06 and HISS) and 540 eV (DD-r²SCAN and r²SCAN). Each charge's start came from a search of many sites, shapes and spins in r²SCAN and HSE06, on an earlier build. HSE06 relaxed those starts. To find two states that a downhill path joins, one charge's structure is then given the other charge and relaxed. Each method relaxed both states at those spins, and followed each along the line through the minima, with closed shells kept unpolarised. Lower electronic states were searched for at both minima's structures, and not at the other points. The points take a looser SCF tolerance than the default, which moved a test's energy by under 0.2 meV. Where the carrier leaves its orbital on the defect, the difference of the two curves is extended as a straight line. Levels have Kumagai and Oba's correction (Phys. Rev. B 89, 195205), and count from that method's own band edges. The ions beyond the cell are added, as a second vibration that a point charge displaces, to the relaxation energies, Huang–Rhys factors, light, barriers and cross-sections. Cross-sections follow Alkauskas, Yan and Van de Walle (Phys. Rev. B 90, 075202), on each method's anharmonic curves. All take HSE06's electron–phonon coupling with the bands within 26 meV of the edge, uncorrected for the cell's charge, and a point charge's Sommerfeld factor at HSE06's harmonic mean mass. That analysis is by our own code. There is no spin–orbit coupling, dispersion term, vibrational entropy or narrowing of the gap by vibrations.", "lab_check": {"result": "This kind missed most of the marks that were set before it was compared with measurements. Only its levels passed. The figures are HSE06's, mostly for Si, Ge and GaN, and no gate oxide or silicon nitride was checked.", "levels": "Passed in HSE06 and DD-r²SCAN, and missed in the other two. 55 of 57 were found, and missed by 0.13 eV on average (10% of the gap), and by up to 0.67. DD-r²SCAN's missed by 0.13, HISS's by 0.18 and r²SCAN's by 0.28. Differences within a host missed by 0.14 eV, which is 90% of their mean size, though those over 0.2 eV had the right sign in 93% of pairs. The only three in oxides (Ga₂O₃ and ZnO) were all about 0.4 eV too shallow (34 to 71% of their depth). HSE06's gaps of GaN and AlN are 8% too narrow, and the other hybrids' 5 to 16% too wide. Oxides' gaps may be further off.", "relaxation_energies": "Missed. 20 were too large by 0.17 eV on average (53% of the measured mean), as an offset and not a factor, and the other hybrids' were larger still. In GaN about 0.07 eV of that comes from how the measured ones are defined. Changes within a host were good to 28%, and those over 0.1 eV had the right sign in 96% of pairs. Ten phonon energies were 37% too low, largely as they leave out the ions beyond the cell.", "light": "Missed. All 16 energies were too low, by 0.45 eV on average (17%; DD-r²SCAN's missed by 12% and HISS's by 11%) and by up to 1.3 in ZnO, though changes over 0.2 eV within a host all had the right sign. Ten widths in GaN were within 11% on average, but their order was unreliable.", "cross_sections": "Missed badly. 30 of 44 got a value. The 16 that release under three times their relaxation energy were off by a median factor of 10, and by up to 10⁵. The other 14 were off by a median factor of about 6,000, and by up to 10¹⁰ or more, nearly all too low, as were all 7 at attractive centres.", "barriers": "Missed. The cross-sections' own had a value for only 11, which missed by 0.02 eV on average, or as much as their size. Of the 16 classical barriers on the curves, 8 were under 0.1 eV, and the rest were 0.12 to 2.3 eV. So a high barrier or a small cross-section here doesn't show that the real capture is slow."}, "known_error": "A random sample, of 69 levels of 25 defects, was repeated in HSE06 in a cell about twice as large, at one k-point. In gaps over 2 eV the levels moved by 0.3% of the gap on average, the relaxation energies by 1.5% of their mean and the barriers by 5% of theirs. In narrower gaps those were 1.3%, 7% and 27%, the last mostly in a few cases. Cross-sections typically moved under twofold, but at worst by over 10⁵ (in Ge). By the later, fuller set of those repeats, about one in nine distances between the minima, and one in seven Huang–Rhys factors, moved by 10% or more. Searching 26 crossings in all coordinates changed their barriers by about 20% of their mean, and lowered 5 by over 0.1 eV. In a small cell, VASP's HSE06 repeated 172 sums of the two relaxation energies to 0.3% of their mean in the wider gaps, and to 0.5% in the narrower. In one more it ended in another electronic state, and was 55% higher. A barrier that rests on an extended curve is rough. Searching 61 defects again, with three times the random moves, found a lower state at 7 of their 183 stable charges (4%).", "definitions": "Q is the mass-weighted distance along the straight line from the higher charge's minimum (x = 0) to the lower's (x = 1). A charge's relaxation energy is its energy at the other's structure above its own minimum. Its phonon energy is from the cell's curvature along Q about that minimum, and its Huang–Rhys factor counts the phonons in its relaxation. A barrier on the curves is the least classical energy at which the two states meet, with the carrier at its band's edge. Tunnelling or a crossing off the line can make a real activation energy far lower, and a repulsive centre's field adds to it. Marcus's is (released − λ)²/4λ, for the mean relaxation energy λ, where the two are within twofold. A capture is inverted if it releases more than the final charge's relaxation energy. Light's energies are vertical ones, between the level and that band's edge. They're given where they lie in the gap and both charges keep the carrier on the defect, and don't show that it glows. A width is at half height, for a Gaussian. It takes one vibration along the line for all those in the cell, and so is narrower than they would give wherever soft and stiff ones both take part. A cross-section is for direct capture by many phonons alone, into one final structure, and is the coefficient over √(3kT/m), with the density-of-states mass. It leaves out capture through excited or hydrogen-like states, other vibrations, Auger capture and light, so a real one can be far larger. The carrier is taken to be in its band, though many oxides trap holes by themselves. A host's atom between the sites, with an empty site beside it, has sometimes just swung aside by about 1 Å, with its bonds whole. A small v is a vacancy.", "notes_with_values_in_HSE06_unless_they_name_another_method": ["In this host HSE06 traps a hole with no defect, about 0.11 eV from its band's edge. So a defect binds one only by as much as its level is deeper than that."], "band_gap_eV": {"HSE06": 5.72, "DD-r²SCAN": 6.58, "HISS": 6.58, "r²SCAN": 4.59}, "level_above_valence_band_eV": {"HSE06": 3.87, "DD-r²SCAN": 4.18, "HISS": 4.32, "r²SCAN": 3.17}, "distance_between_the_minima_u½Å": {"HSE06": 1.59, "DD-r²SCAN": 1.59, "HISS": 1.58, "r²SCAN": 1.54}, "longest_move_of_an_atom_Å": {"HSE06": 0.11, "DD-r²SCAN": 0.11, "HISS": 0.11, "r²SCAN": 0.11}, "part_of_each_relaxation_energy_from_ions_beyond_the_cell_eV": 0.28, "states": [{"charge": 0, "net_spin_μB": 1, "structure_in_HSE06": "One W lies on a 7-fold site of Hf, with 7 O at 1.93 to 2.20 Å. One Al lies on a 7-fold site of Hf, with 6 O at 1.85 to 2.19 Å. Those two atoms are 3.81 Å apart.", "relaxation_energy_eV": {"HSE06": 0.94, "DD-r²SCAN": 0.98, "HISS": 1.02, "r²SCAN": 0.87}, "phonon_energy_meV": {"HSE06": 48, "DD-r²SCAN": 50, "HISS": 51, "r²SCAN": 47}, "Huang_Rhys_factor": {"HSE06": 17.0, "DD-r²SCAN": 18.0, "HISS": 18.0, "r²SCAN": 16.0}}, {"charge": -1, "net_spin_μB": 2, "structure_in_HSE06": "One W lies on a 7-fold site of Hf, with 7 O at 2.04 to 2.20 Å. One Al lies on a 7-fold site of Hf, with 6 O at 1.85 to 2.14 Å. Those two atoms are 3.78 Å apart.", "relaxation_energy_eV": {"HSE06": 0.96, "DD-r²SCAN": 1.0, "HISS": 1.05, "r²SCAN": 0.87}, "phonon_energy_meV": {"HSE06": 47, "DD-r²SCAN": 48, "HISS": 50, "r²SCAN": 45}, "Huang_Rhys_factor": {"HSE06": 18.0, "DD-r²SCAN": 18.0, "HISS": 19.0, "r²SCAN": 16.0}}], "electron_capture": {"reaction": "Al_Hf–W_Hf(0) + e⁻ → Al_Hf–W_Hf(-1)", "centre": "neutral", "energy_released_eV": {"HSE06": 1.85, "DD-r²SCAN": 2.4, "HISS": 2.26, "r²SCAN": 1.41}, "barrier_on_the_curves_eV": {"r²SCAN": 0.09}, "Marcus's_barrier_eV": {"HSE06": 0.21, "DD-r²SCAN": 0.5, "HISS": 0.36, "r²SCAN": 0.09}, "emitted_light_eV": {"HSE06": 0.89, "DD-r²SCAN": 1.4, "HISS": 1.21, "r²SCAN": 0.55}, "its_width_at_0_K_eV": {"HSE06": 0.55, "DD-r²SCAN": 0.57, "HISS": 0.59}, "absorbed_light_that_frees_the_carrier_eV": {"HSE06": 2.79, "DD-r²SCAN": 3.38, "HISS": 3.28, "r²SCAN": 2.28}, "doubts_on_the_cross_section": "With the coupling at Al_Hf–W_Hf(0) instead, HSE06 gives 4.2e-18 cm².", "direct_multiphonon_cross_section_at_300_K_cm²": {"HSE06": 3.8e-19, "DD-r²SCAN": 1.8e-21, "HISS": 2.3e-20, "r²SCAN": 4.8e-18}, "its_range_among_the_hybrids_in_decades": 2.3, "in_HSE06": {"coupling_eV_per_u½Å": 0.0022, "coupling_taken_at": "Al_Hf–W_Hf(-1)", "Sommerfeld_factor_at_300_K": 1.0, "coefficient_at_300_K_cm³_per_s": 3.5e-12, "cross_section_cm²": {"150 K": 2.8e-19, "450 K": 6.5e-19}, "its_activation_energy_near_300_K_eV": 0.03}}, "hole_capture": {"reaction": "Al_Hf–W_Hf(-1) + h⁺ → Al_Hf–W_Hf(0)", "centre": "attractive", "energy_released_eV": {"HSE06": 3.87, "DD-r²SCAN": 4.18, "HISS": 4.32, "r²SCAN": 3.17}, "barrier_rests_on_an_extended_curve_in": "HSE06, DD-r²SCAN, HISS and r²SCAN", "barrier_on_the_curves_eV": {"HSE06": "over 2.5", "DD-r²SCAN": "over 2.5", "HISS": "over 2.5"}, "Marcus's_barrier_eV": {"HSE06": 2.25, "DD-r²SCAN": "over 2.5", "HISS": "over 2.5", "r²SCAN": 1.53}, "emitted_light_eV": {"HSE06": 2.93, "DD-r²SCAN": 3.2, "HISS": 3.29, "r²SCAN": 2.3}, "its_width_at_0_K_eV": {"HSE06": 0.54, "DD-r²SCAN": 0.55, "HISS": 0.57, "r²SCAN": 0.52}, "absorbed_light_that_frees_the_carrier_eV": {"HSE06": 4.83, "DD-r²SCAN": 5.18, "HISS": 5.36, "r²SCAN": 4.04}, "doubts_on_the_cross_section": "In HSE06 the capture releases over three times its relaxation energy, where one vibration gives far too little, and other routes usually take over. An attractive centre often captures much faster through its hydrogen-like states.", "direct_multiphonon_cross_section_at_300_K_cm²": {"HSE06": "under 1e-24", "DD-r²SCAN": "under 1e-24", "HISS": "under 1e-24", "r²SCAN": "under 1e-24"}, "in_HSE06": {"coupling_eV_per_u½Å": 0.022, "coupling_taken_at": "Al_Hf–W_Hf(0)", "Sommerfeld_factor_at_300_K": 15.0}}, "agreement_between_methods": {"the_level_lies": {"in the gap's upper half": "HSE06, DD-r²SCAN, HISS and r²SCAN"}, "the_lower_barrier_on_the_curves_is": {"the electron's": "HSE06, DD-r²SCAN, HISS and r²SCAN"}, "the_electron's_capture_is": {"inverted": "HSE06, DD-r²SCAN, HISS and r²SCAN"}, "the_hole's_capture_is": {"inverted": "HSE06, DD-r²SCAN, HISS and r²SCAN"}, "range_of_λ_among_the_hybrids_as_percent_of_its_mean": 9}, "atoms_in_HSE06": {"orbital_that_takes_the_carrier": "By Löwdin's projections at x = 0.5 and one k-point, which can make like atoms differ, it has 68% on W1 (mostly d) and 6% on O4 (mostly p), and 1% on the half of the atoms that is furthest from the defect.", "bonds_and_near_distances_that_change_most_Å_from_0_to_-1": ["O4–W1 1.930 → 2.054", "Hf3–O4 2.156 → 2.049", "O9–W1 2.059 → 2.142", "O5–W1 1.956 → 2.037", "Hf2–O5 2.175 → 2.103", "O9–Hf1 2.310 → 2.247"], "columns": "atom | place at x = 0, in Å from the defect's middle | move to x = 1, in Å | moments at x = 0 and 1, in μB | Bader charges likewise", "nearest_atoms": ["W1 | -0.96 -0.18 -1.63 | 0.04 0.02 -0.03 | 0.75 1.51 | 2.88 2.50", "Al1 | 0.96 0.18 1.63 | -0.01 -0.02 -0.03 | 0.00 0.01 | 2.59 2.59", "O1 | 2.50 -0.86 1.71 | 0.01 -0.01 0.00 | 0.00 0.00 | -1.46 -1.46", "O2 | 1.58 0.87 3.29 | -0.01 -0.01 -0.01 | 0.00 0.00 | -1.44 -1.44", "O3 | 1.84 1.61 0.70 | 0.03 0.00 0.01 | 0.00 0.00 | -1.47 -1.47", "O4 | -2.06 -1.60 -0.93 | -0.04 -0.07 0.01 | 0.03 0.07 | -1.28 -1.33", "O5 | -0.57 1.35 -0.47 | 0.05 0.06 0.05 | 0.04 0.06 | -1.29 -1.33", "O6 | -2.62 0.89 -1.93 | -0.05 -0.01 0.01 | 0.03 0.04 | -1.29 -1.32", "O7 | -0.63 1.27 2.27 | -0.01 0.00 0.03 | 0.00 0.00 | -1.48 -1.48", "O8 | -1.68 -0.82 -3.45 | -0.02 -0.03 -0.01 | 0.01 0.02 | -1.31 -1.33", "O9 | 0.52 -1.27 -2.56 | 0.09 -0.04 -0.06 | 0.02 0.04 | -1.35 -1.38", "O10 | -0.18 -1.29 2.58 | -0.01 0.00 0.00 | 0.00 0.00 | -1.46 -1.46", "O11 | 0.15 -1.04 0.00 | 0.03 0.00 0.01 | 0.02 0.03 | -1.39 -1.42", "O12 | 0.10 1.29 -2.88 | 0.01 0.03 0.00 | 0.02 0.03 | -1.37 -1.38", "Hf1 | 1.70 0.25 -3.84 | -0.01 -0.01 0.01 | 0.01 0.01 | 2.77 2.77", "Hf2 | -1.38 2.77 0.96 | 0.02 -0.01 -0.01 | 0.01 0.01 | 2.78 2.78", "Hf3 | -3.85 -2.78 -1.20 | 0.04 0.01 0.01 | 0.01 0.02 | 2.77 2.76"]}, "curves_in_HSE06": {"columns": "x | Q in u½Å | the cell's energy in eV above its own minimum, of Al_Hf–W_Hf(0) | of Al_Hf–W_Hf(-1). Brackets mark a point that the curve leaves out, as one charge's electrons are changing their state there or before it, and a dash one that wasn't obtained.", "points": ["-1.82 | -2.89 | 2.616 | –", "-1.36 | -2.16 | 1.414 | (3.348)", "-0.91 | -1.45 | 0.612 | (2.452)", "-0.45 | -0.72 | 0.147 | 1.428", "0.00 | 0.00 | 0.000 | 0.671", "0.25 | 0.40 | 0.043 | 0.376", "0.50 | 0.80 | 0.170 | 0.166", "0.75 | 1.19 | 0.377 | 0.041", "1.00 | 1.59 | 0.660 | 0.000", "1.46 | 2.32 | 1.374 | 0.138", "1.96 | 3.12 | 2.419 | 0.598", "2.47 | 3.93 | (3.761) | 1.400", "3.01 | 4.79 | – | 2.603"]}, "host_crystal": {"primitive_cell_Å": ["5.1136 0.0000 -0.0068", "0.0000 5.1816 0.0000", "-0.8647 0.0000 5.2237"], "supercell_matrix": [[-1, 2, -1], [1, 2, 1], [2, -1, -1]], "nearest_image_Å": 12.4, "means_over_directions_in_r²SCAN": {"optical_permittivity": 4.55, "static_permittivity": 17.6, "mean_longitudinal_optical_phonon_meV": 83}, "masses_of_one_band_and_valley_in_HSE06": {"electron": {"density_of_states": 1.6, "harmonic_mean": 1.3}, "hole": {"density_of_states": 3.1, "harmonic_mean": 2.7}}}, "run_times": ["HSE06 relaxation and search for lower electronic states in our DFT code, 3 runs (144 atoms): 31 to 44 s each on one H100.", "HSE06 in our DFT code: both charges' relaxations, the points of both curves, and the searches for lower electronic states (144 atoms): 368 s on one H100.", "HSE06 relaxation of the perfect supercell, and band edges in the primitive cell, in our DFT code (144 atoms): 19 s on one H200.", "HSE06 electron–phonon couplings with the band edges in our DFT code (144 atoms): 235 s on one H100.", "DD-r²SCAN in our DFT code: both charges' relaxations, the points of both curves, and the searches for lower electronic states (144 atoms): 383 s on one H100.", "DD-r²SCAN relaxation of the perfect supercell, and band edges in the primitive cell, in our DFT code (144 atoms): 17 s on one H200.", "HISS in our DFT code: both charges' relaxations, the points of both curves, and the searches for lower electronic states (144 atoms): 410 s on one H100.", "HISS relaxation of the perfect supercell, and band edges in the primitive cell, in our DFT code (144 atoms): 49 s on one H200.", "r²SCAN in our DFT code: both charges' relaxations, the points of both curves, and the searches for lower electronic states (144 atoms): 1,663 s on 32 vCPUs (AMD EPYC 9755).", "r²SCAN relaxation of the perfect supercell, and band edges in the primitive cell, in our DFT code (144 atoms): 20 s on 32 vCPUs (AMD EPYC)."]}